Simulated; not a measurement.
{"what": "The passage of one Sb atom through monolayer h-BN with a Stone–Wales defect.", "series": ["Metals through monolayer h-BN with a Stone–Wales defect (the metal changes)", "Sb through openings in monolayer h-BN (the opening changes)", "Sb through sheets with a Stone–Wales defect (the sheet changes)"], "method": "Plane-wave PAW DFT in our DFT code, with a smooth cutoff about 510 eV, Gaussian smearing of 0.01 eV, a dipole correction and a search for lower electronic states at each minimum and top. Structures, and every value that names no other method, are from r²SCAN+rVV10 on Γ alone, at its own lattice constant. The values of HSE06+rVV10, rev-vdW-DF2, RPBE are single points at those structures, and not their own minima or saddles. HSE06's rVV10 has our DFT code's own fitted damping. RPBE has no dispersion. The periodic cell is neutral, with one guest, and the sheet free-standing, with no substrate, metal film or field. Energies are static, with no zero-point or thermal terms, and with collinear spin and no spin–orbit coupling.", "search": "The learned potential PET-MAD-S 1.6 proposed the structures: it dropped the atom on up to ten spots of each face (or of one, where they're alike) and put it at 16 random places in the sheet, all within 2.5 Å of the defect's middle, and relaxed 14 ways through, of which 1 had its minima relaxed in DFT. The minima and tops given here were then relaxed in r²SCAN+rVV10, with every atom free and the cell fixed, the tops by a climbing elastic band. The atom was also dropped into the widest channel in r²SCAN+rVV10 itself. The path is the lowest over all those hops, which may be joined through copies by symmetry. Hops that looked far lower than the highest weren't climbed. No path was tried on which the atom stays behind in place of one of the sheet's, so a lower route may exist.", "lab_check": "The barriers are unchecked, as we found no measured one for a metal's passage through a known opening. Against related measurements, mostly on supported sheets or bulk crystals, r²SCAN+rVV10 missed two of our marks. Taking a top under the free atom's energy plus 0.3 eV as passable, it gave 4 of 5 reported outcomes (3 of them inferred with DFT's help), but not the only one that was blocked, Au at bilayer silica. For K on graphene it gave a binding 46% (0.46 eV) stronger, and a height just over 7% lower, than those on graphite, against marks of 25% and 7%. It met our marks on 6 bond lengths in graphene's holes (1.2% off on average; 4 are EXAFS fits of N-doped carbon powders) and on adatoms' sites and magnetism (5 of 6 right, but not Co's site).", "known_errors": "The search can miss a lower path or minimum. A second one, with other random starts and twice the effort, moved 5 of 58 random cases' barriers by over 0.1 eV: one down by 0.4 eV (53%), and four up by 8 to 14%. Another learned potential led DFT to a barrier over 0.1 eV lower in 2 of 27 (by 4 to 5%), and to such a deeper minimum in 1 of 28 (by 7% of its binding). Cells about twice as large moved 10 barriers by 0.05 eV on average (1.5% of their mean, but 45% of the smallest), and their binding energies by up to 7%, though the cases that depend most on the k-mesh weren't among them. In 4 cases VASP, on the same structures, differed by up to 0.02 eV in the barrier (at most 8%) and up to 0.13 eV in the binding energy (29% of that one).", "definitions": "A minimum counts if the guest has pulled none of the sheet's atoms from its place and lies within 3.3 Å of the defect's axis, or else only where no other was found. A landing is the lowest such one that an atom dropped from that side relaxed into, which can lie within the sheet, or at which the proposed paths stopped at over 0.5 Å from the middle on that side, if the way from there has the same top. A barrier is the path's top over that landing, so it leaves out the energy to get away again afterwards. The binding energy is the free atom's and the empty sheet's, less that of the deepest minimum that counts, which needn't lie on the path. A height is over the sheet's middle plane, as that lies about the atom. The solid metal is rhombohedral Sb.", "empty_sheet": {"cell": "B36N36", "unstrained_lattice_constant_A": 2.499, "faces_are_alike": false, "widest_straight_channel_radius_to_the_nuclei_A": 1.52, "buckling_A": 1.64, "cell_moment_muB": {"r²SCAN+rVV10": 0.0, "HSE06+rVV10": 0.0, "rev-vdW-DF2": 0.0, "RPBE": 0.0}, "highest_filled_and_lowest_empty_level_from_the_upper_vacuum_eV": {"r²SCAN+rVV10": [-5.66, -1.74], "HSE06+rVV10": [-6.22, -1.52]}, "about": "This is the lowest form that was found from starts near the plain cut. One whose atoms have hopped to other sites could be lower.", "largest_move_as_the_opening_relaxed_A": 0.89}, "free_atom_moment_muB": {"r²SCAN+rVV10": 3.0, "HSE06+rVV10": 3.0, "rev-vdW-DF2": 3.0, "RPBE": 3.0}, "outcome": "In the atom's deepest minimum the rotated bond has turned back, so the defect is gone, which gains the sheet alone 7.2 eV in r²SCAN+rVV10. The lowest path that was found goes by way of that healed sheet, so its top is no barrier for passing through the defect, and neither that nor a binding energy is given.", "landing_from_above": {"height_A": 2.5, "nearest_neighbours_A": {"N": [2.38]}, "guest_hirshfeld_moment_muB": 0.86, "guest_bader_charge_e": 0.02, "sheet_bonds_opened": ["B–B from 1.69 to 2.48 Å", "N–N from 1.45 to 2.52 Å"], "sheet_bonds_made": ["B–N from 2.47 to 1.48 Å", "B–N from 2.64 to 1.44 Å"], "largest_move_of_a_sheet_atom_A": 1.05, "cell_moment_muB": {"r²SCAN+rVV10": 1.0, "HSE06+rVV10": 1.0, "rev-vdW-DF2": 1.0, "RPBE": 1.0}, "highest_filled_and_lowest_empty_level_from_the_upper_vacuum_eV": {"r²SCAN+rVV10": [-4.06, -3.32], "HSE06+rVV10": [-4.38, -3.15]}}, "landing_from_below": {"height_A": -2.5, "nearest_neighbours_A": {"N": [2.38]}, "guest_hirshfeld_moment_muB": 0.86, "guest_bader_charge_e": 0.01, "sheet_bonds_opened": ["B–B from 1.69 to 2.51 Å", "N–N from 1.45 to 2.51 Å"], "sheet_bonds_made": ["B–N from 2.47 to 1.44 Å", "B–N from 2.64 to 1.44 Å"], "largest_move_of_a_sheet_atom_A": 1.06, "cell_moment_muB": {"r²SCAN+rVV10": 1.0, "HSE06+rVV10": 1.0, "rev-vdW-DF2": 1.0, "RPBE": 1.0}, "highest_filled_and_lowest_empty_level_from_the_upper_vacuum_eV": {"r²SCAN+rVV10": [-3.77, -3.04], "HSE06+rVV10": [-4.11, -2.89]}}, "deepest_minimum": {"height_A": 3.48, "nearest_neighbours_A": {"N": [3.5], "B": [3.71, 3.74, 3.85]}, "guest_hirshfeld_moment_muB": 2.83, "guest_bader_charge_e": 0.02, "sheet_bonds_opened": ["B–B from 1.69 to 2.50 Å", "N–N from 1.45 to 2.50 Å"], "sheet_bonds_made": ["B–N from 2.47 to 1.45 Å", "B–N from 2.64 to 1.44 Å"], "largest_move_of_a_sheet_atom_A": 1.05, "cell_moment_muB": {"r²SCAN+rVV10": 3.0, "HSE06+rVV10": 3.0, "rev-vdW-DF2": 3.0, "RPBE": 3.0}, "highest_filled_and_lowest_empty_level_from_the_upper_vacuum_eV": {"r²SCAN+rVV10": [-5.58, -3.02], "HSE06+rVV10": [-5.89, -3.0]}}, "top_of_the_path": {"height_A": -0.11, "nearest_neighbours_A": {"N": [1.94, 1.95], "B": [2.31, 2.42]}, "guest_hirshfeld_moment_muB": 0.44, "guest_bader_charge_e": 1.28, "sheet_bonds_opened": ["B–N from 1.46 to 3.76 Å", "N–N from 1.45 to 3.88 Å"], "largest_move_of_a_sheet_atom_A": 3.16, "cell_moment_muB": {"r²SCAN+rVV10": 1.0, "HSE06+rVV10": 1.0, "rev-vdW-DF2": 1.0, "RPBE": 1.0}, "highest_filled_and_lowest_empty_level_from_the_upper_vacuum_eV": {"r²SCAN+rVV10": [-4.49, -3.27], "HSE06+rVV10": [-4.89, -3.12]}, "energy_of_bending_the_sheet_alone_eV": 5.81}, "path": {"about": "From above to below, in r²SCAN+rVV10. Energies count from the landing from above, and the images' include the smearing's entropy.", "steps": [{"minimum_eV": 0.0, "height_A": 2.5, "nearest_neighbours_A": {"N": [2.38]}}, {"hop": "not climbed, as it looked far lower than the highest"}, {"minimum_eV": 5.4, "height_A": 1.72, "nearest_neighbours_A": {"N": [2.01, 2.02]}}, {"hop": "climbed", "top_eV": 8.12, "images_height_A": [1.72, 1.61, 1.44, 0.98, -0.11, -1.28, -1.54], "images_eV": [5.4, 5.45, 5.64, 6.29, 8.12, 6.39, 5.62], "images_cell_moment_muB": [1.0, 1.0, 1.0, 1.0, 1.0, 1.0, 1.0]}, {"minimum_eV": 5.62, "height_A": -1.54, "nearest_neighbours_A": {"N": [2.04, 2.06], "B": [2.26]}}, {"hop": "not climbed, as it looked far lower than the highest"}, {"minimum_eV": 0.0, "height_A": -2.5, "nearest_neighbours_A": {"N": [2.38]}}], "crosses_this_far_from_the_axis_A": 0.4}, "structures": {"about": "Cartesian positions in Å, from r²SCAN+rVV10, of the guest and of 24 of the sheet's atoms about its way.", "cell": [[14.996, 0.0, 0.0], [-7.498, 12.987, 0.0], [0.0, 0.0, 14.0]], "empty": ["B -0.38 -0.44 -0.41", "N 0.29 0.62 0.12", "B -1.72 2.45 0.18", "N -0.36 1.90 0.38", "N -1.79 3.93 0.28", "B 1.82 -3.98 -0.34", "B 0.43 -1.92 -0.59", "N 1.75 -2.51 -0.36", "B 1.76 0.66 0.34", "N 2.94 -0.26 0.14", "B 0.75 2.72 0.72", "N 1.98 1.99 0.79", "N 0.67 4.13 0.76", "B 2.96 -1.73 -0.09", "B 4.28 0.40 0.23", "B 3.22 2.64 0.67", "N -4.33 -0.40 -0.32", "N -3.21 -2.63 -0.62", "B -3.01 0.27 -0.32", "N -1.82 -0.55 -0.58", "N -2.97 1.72 -0.06", "B -0.67 -4.13 -0.63", "B -1.95 -1.98 -0.74", "N -0.71 -2.74 -0.86"], "landing_from_above": ["Sb -0.60 1.70 2.67", "B -0.63 0.33 0.20", "N 0.63 -0.37 0.05", "B -1.90 2.54 0.14", "N -0.62 1.81 0.30", "N -1.88 3.97 0.03", "B 1.87 -3.97 -0.03", "B 0.63 -1.81 0.01", "N 1.88 -2.53 -0.02", "B 1.88 0.36 0.05", "N 3.12 -0.36 0.00", "B 0.65 2.54 0.15", "N 1.88 1.80 0.07", "N 0.63 3.97 0.02", "B 3.12 -1.81 -0.02", "B 4.37 0.36 -0.01", "B 3.13 2.53 0.02", "N -4.37 -0.36 0.00", "N -3.13 -2.53 -0.03", "B -3.12 0.35 0.04", "N -1.88 -0.37 0.04", "N -3.12 1.80 0.07", "B -0.62 -3.97 -0.02", "B -1.88 -1.81 0.00", "N -0.62 -2.53 0.00"], "landing_from_below": ["Sb -1.77 -0.41 -2.67", "B -0.60 0.38 -0.18", "N 0.63 -0.36 -0.07", "B -1.87 2.53 -0.03", "N -0.62 1.81 -0.03", "N -1.87 3.97 0.01", "B 1.87 -3.97 0.01", "B 0.63 -1.80 -0.05", "N 1.87 -2.52 0.00", "B 1.88 0.36 -0.02", "N 3.13 -0.36 0.01", "B 0.63 2.53 0.00", "N 1.88 1.80 0.00", "N 0.63 3.97 0.03", "B 3.12 -1.80 0.01", "B 4.37 0.36 0.02", "B 3.12 2.53 0.02", "N -4.37 -0.36 -0.05", "N -3.13 -2.53 -0.02", "B -3.15 0.37 -0.14", "N -1.87 -0.36 -0.30", "N -3.12 1.80 -0.06", "B -0.62 -3.97 -0.02", "B -1.88 -1.84 -0.17", "N -0.62 -2.53 -0.07"], "deepest_minimum": ["Sb -0.42 1.74 3.44", "B -0.62 0.36 -0.03", "N 0.62 -0.36 -0.02", "B -1.88 2.53 -0.03", "N -0.62 1.80 -0.05", "N -1.87 3.97 -0.02", "B 1.87 -3.97 0.01", "B 0.62 -1.80 -0.01", "N 1.87 -2.53 0.00", "B 1.87 0.36 -0.01", "N 3.12 -0.36 0.00", "B 0.63 2.53 -0.03", "N 1.87 1.80 -0.02", "N 0.63 3.97 -0.02", "B 3.12 -1.80 0.00", "B 4.37 0.36 0.00", "B 3.12 2.53 -0.01", "N -4.37 -0.36 0.00", "N -3.12 -2.53 0.00", "B -3.12 0.36 -0.01", "N -1.87 -0.36 -0.02", "N -3.12 1.80 -0.02", "B -0.62 -3.97 0.01", "B -1.87 -1.80 -0.01", "N -0.62 -2.53 0.00"], "top_of_the_path": ["Sb -0.36 0.16 -0.84", "B 1.04 -1.00 -2.27", "N 1.93 -0.05 -2.49", "B -1.92 2.60 -0.14", "N -0.63 2.05 -0.47", "N -1.92 4.02 0.05", "B 1.83 -3.97 -0.07", "B 0.59 -2.07 -0.97", "N 1.84 -2.55 -0.37", "B 2.26 0.52 -1.20", "N 3.14 -0.32 -0.38", "B 0.66 2.67 -0.47", "N 1.91 1.91 -0.71", "N 0.62 4.06 -0.12", "B 3.08 -1.77 -0.25", "B 4.35 0.39 -0.04", "B 3.11 2.58 -0.22", "N -4.45 -0.36 0.21", "N -3.22 -2.58 0.09", "B -3.22 0.34 -0.02", "N -2.09 -0.49 -0.26", "N -3.14 1.80 -0.01", "B -0.70 -4.00 -0.13", "B -2.00 -1.92 -0.26", "N -0.74 -2.61 -0.54"]}, "run_times": ["relaxation with r²SCAN+rVV10 in our DFT code (2 atoms): 4 s on 8 vCPUs (AMD EPYC).", "starting structures, relaxed by the learned potential PET-MAD-S 1.6 (72 atoms): 128 s on 4 vCPUs (AMD EPYC).", "r²SCAN+rVV10 relaxations in our DFT code, with searches for lower electronic states, 18 runs (72 to 73 atoms): 30 to 1,036 s each on 16 vCPUs (AMD EPYC, Intel Xeon).", "a search for resting places and paths, by the learned potential PET-MAD-S 1.6 (73 atoms): 2,862 s on 8 vCPUs (Intel Xeon).", "r²SCAN+rVV10 climbing elastic band in our DFT code, with a search for lower electronic states at its top, 3 runs (73 atoms): 687 to 1,514 s each on 16 vCPUs (AMD EPYC, Intel Xeon).", "single points in our DFT code, with searches for lower electronic states, by r²SCAN+rVV10, rev-vdW-DF2, RPBE, 6 runs (1 to 73 atoms): 46 to 241 s each on 16 vCPUs (AMD EPYC, Intel Xeon).", "HSE06+rVV10 single point in our DFT code, started from r²SCAN+rVV10's, with searches for lower electronic states, 5 runs (1 to 73 atoms): 23 to 33 s each on one H100.", "single points in our DFT code, with searches for lower electronic states, by r²SCAN+rVV10 (72 atoms): 535 s on 16 vCPUs (Intel Xeon).", "HSE06+rVV10 single point in our DFT code, started from r²SCAN+rVV10's, with searches for lower electronic states (72 atoms): 19 s on one H200.", "r²SCAN+rVV10 relaxation of the solid metal in our DFT code (2 atoms): 12 s on 8 vCPUs (AMD EPYC)."]}